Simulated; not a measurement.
{"formula": "NbSbO4", "space_group": "Pna2_1", "property": "the electronic and static permittivities, Born charges and optical vibrations at Γ", "method": {"name": "the dielectric response, starting from the crystal as relaxed in LDA", "program": "our DFT code", "run_in": "LDA", "as_run": ["Our DFT code calculated the response to a field and the vibrations at Γ by perturbation theory in LDA, for the relaxed crystal."], "by_quantity": ["birefringence: LDA, of the electrons alone, at long wavelengths; in size", "refractive index: LDA, of the electrons alone, at long wavelengths"], "in_general": "Perturbation theory gives the electronic permittivity and, except in most magnets, the Born charges. Where it can't take the ground state's functional, another stands in. Harmonic vibrations give the ions' part. Against measurements, r²SCAN's electronic permittivity was typically 5% off (HSE06's 2%), at worst 31% high or 66% low, and the top frequency 3%. Across 120 crystals, r²SCAN's static permittivity was typically 4% off below 20, and 21% above. Our DFT code gives the electrons' response and force constants. A repeat uses VASP. Our own scripts take slopes where runs give only forces or Berry phases, impose symmetry and sum rules, find the modes, and apply Gonze and Lee's formulas."}, "notes": ["Our DFT code calculated the response to a field and the vibrations at Γ by perturbation theory in LDA, for the relaxed crystal."], "values": {"electronic_permittivity": 6.52, "static_permittivity": 61.8, "refractive_index": 2.554, "birefringence": 0.088, "lowest_optical_vibration_at_Γ_in_cm⁻¹": 51, "highest_vibration_at_Γ_without_the_longitudinal_shift_in_cm⁻¹": 893, "highest_vibration_at_Γ_with_the_longitudinal_shift_in_cm⁻¹": 904}, "structure": {"cell": {"a": 5.48, "b": 4.863, "c": 11.691}, "sites": [["Nb", "4a", 0.1106, 0.0129, 0], ["Sb", "4a", 0.0368, 0.4604, 0.2529], ["O", "4a", 0.0721, 0.6946, 0.4346], ["O", "4a", 0.142, 0.2156, 0.5411], ["O", "4a", 0.1446, 0.8363, 0.8378], ["O", "4a", 0.1846, 0.168, 0.1474]], "relaxed_in": "LDA", "starting_structure": "a measured one from the Crystallography Open Database"}, "notes_on_the_results": {"notes": ["Electronic permittivity ε∞, with the ions held: 6.52 along a, 6.30 along b and 6.75 along c, with a mean of 6.52. Well below the gap and above the vibrations, the mean gives a refractive index of 2.554, and the birefringence is 0.088.", "Born charges in e, as means over directions: Nb +7.76 (principal values +7.05, +7.80 and +8.44), Sb +4.43 (principal values +3.44, +4.20 and +5.66), O1 −3.25 (principal values −5.69, −2.87 and −1.18), O2 −3.13 (principal values −6.42, −1.60 and −1.36), O3 −2.71 (principal values −3.96, −3.09 and −1.08), O4 −3.11 (principal values −5.48, −2.80 and −1.07). For a shift and a field along c they are +7.29, +5.20, −2.98, −1.61, −3.34 and −4.56.", "Static permittivity, with the ions free and the cell held: 32.6 along a, 41.2 along b and 112 along c, with a mean of 61.8. Of the 55.3 that the ions add to the mean, 16.6 comes from the vibration at 108 cm⁻¹ (kinetic energy 57% O and 37% Sb) and 12.4 from that at 51 cm⁻¹ (58% Sb, 21% O and 21% Nb). The polar vibrations' mean frequency, weighted by what each adds and taken over inverse squares, is 89 cm⁻¹.", "Optical vibrations at Γ, without the longitudinal shift, run from 51 to 893 cm⁻¹, and number 69. The lowest one's kinetic energy is 58% Sb, 21% O and 21% Nb, and the highest one's 99% O. With the field that a long polar wave brings, the highest frequency in any direction is 904 cm⁻¹."]}, "run_times": {"this_calculation": ["Our DFT code, LDA DFPT Γ-point phonons, permittivity and Born charges with their ground state (24 atoms, 48 k-points, further k-points of its own for the field's response): 3.2 min on 16 vCPUs (Intel Xeon).", "Our DFT code, LDA DFPT Γ-point phonons with their ground state (24 atoms, 210 k-points): 7.4 min on 16 vCPUs (Intel Xeon).", "Together these used 2.8 vCPU-hours."]}}